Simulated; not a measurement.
{"formula": "Sr2CaP2", "space_group": "Ibam", "property": "spin–orbit splittings at the band edges", "method": {"name": "r²SCAN with spin–orbit coupling", "program": "dft", "known_error": "In our tests on 11 semiconductors with no atom heavier than tellurium, r²SCAN's split-off energies were typically 5% under the measured ones (in Carrier and Wei, arXiv:cond-mat/0403409), while its gaps are usually too narrow, and its spin splittings have had only one test against measurement (Sakano et al., arXiv:1205.3005)."}, "notes": ["The bands, and so the gap, were made self-consistent with spin–orbit coupling, with no atom moved.", "The crystal has an inversion, which with time reversal keeps every level twofold, so no band's spins are split.", "Coordinates of k are in the reciprocal axes of the conventional cell.", "The remaining notes are on the crystal's structure and ground state.", "The gap in r²SCAN+rVV10 is typically 20 to 30% too narrow, by our tests."], "structure": {"cell": {"a": 7.665, "b": 11.888, "c": 6.544}, "sites": [["Sr", "8j", 0.1401, 0.3535, 0], ["Ca", "4a", 0, 0, 0.25], ["P", "8j", 0.2471, 0.1105, 0]], "relaxed_in": "r²SCAN+rVV10", "starting_structure": "a calculated one from the Alexandria database"}, "values": {"r²SCAN_gap_without_the_coupling_eV": 1.58, "r²SCAN_gap_with_the_coupling_eV": 1.58, "valence_top_at": "zone-boundary point k = (0, 1, 0)", "conduction_bottom_at": "zone-boundary point k = (0, 1, 0)", "valence_spin_splitting_meV": 0, "valence_spin_splitting_coefficient_α_eV_Å": 0, "conduction_spin_splitting_meV": 0, "conduction_spin_splitting_coefficient_α_eV_Å": 0}, "ground_state": {"method": "r²SCAN+rVV10", "program": "dft", "energy_above_hull_meV_per_atom": 49, "magnetic_order": "none"}, "notes_on_the_results": {"notes": ["Without the coupling, neither edge is a threefold level that lies clear of the other bands, so no split-off energy is given."]}, "run_times": {"this_property": ["r²SCAN single point, 2 runs (10 atoms): 6 s (32 k-points) and 10 s (144 k-points) on 4 vCPUs (AMD EPYC).", "r²SCAN single point with band energies, 2 runs (10 atoms, 32 k-points): 7 s (bands at 4 k-points) and 14 s (bands at 63 k-points) on 4 vCPUs (AMD EPYC).", "r²SCAN+SOC single point with band energies (10 atoms, 32 k-points, with a search for the band edges over many further k-points): 12 s on 16 vCPUs (AMD EPYC).", "Together these used 5.7 vCPU-minutes."]}}